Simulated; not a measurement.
{"formula": "NH4V(NH3)O(PO4)", "space_group": "P2_1", "property": "piezoelectric response", "method": {"name": "r²SCAN+U+rVV10 (U = 1 eV on V), from the Berry phases and stresses of strained cells, the Born charges and the vibrations at Γ, at 0 K, with those charges from Berry phases, and with the electronic permittivity in HSE06, in its magnetic order", "program": "dft", "known_error": "In our tests of r²SCAN on three crystals like wurtzite, d₃₃ was 2 to 20% from the measured one, and a soft crystal's coefficients, or those whose electrons' and atoms' parts largely cancel, can be much further off; none of those tests was on a magnet."}, "notes": ["Perturbation theory here doesn't take r²SCAN with spin, so the electronic permittivity, on which k² and g rest in part, is HSE06's. In our tests HSE06's electronic permittivity was 5% below the measured one in MnO, and 7 to 25% below PBEsol+U's in four oxides. The H nuclei's zero-point motion is left out, and can change the response greatly where a hydrogen bond is short or a group of atoms turns easily.", "The coefficients are the independent ones of one domain, in Voigt's notation, with x along a and y in the plane of a and b. e is for a held strain, and d for a free crystal. Both change sign in the inverted crystal.", "The remaining notes are on the crystal's structure and ground state.", "r²SCAN+U+rVV10 can choose the wrong magnetic order, or give one to a crystal that really has none.", "A U can give moments to a compound with one d electron that really has none, as it does the metal SrVO₃, and VO₂, whose ions really pair."], "caution": "Some of these results are doubtful; see the notes after them.", "values": {"largest_longitudinal_e_C_per_m2": 0.27, "largest_longitudinal_d_pC_per_N": 5.7, "largest_shear_d_pC_per_N": 11.9, "size_of_hydrostatic_d_pC_per_N": 3.8, "largest_longitudinal_g_mV_m_per_N": 106, "largest_thickness_coupling_k2_percent": 1.8, "largest_shear_thickness_coupling_k2_percent": 3.9, "largest_clamped_film_e31f_C_per_m2": 0.21, "largest_harvesting_figure_GPa": 0.85, "e_C_per_m2": {"e14": -0.06, "e16": 0.17, "e21": 0.26, "e22": 0.15, "e23": 0.13, "e25": 0.0, "e34": 0.1, "e36": -0.02}, "d_pC_per_N": {"d14": -7.0, "d16": 7.6, "d21": 3.9, "d22": 0.2, "d23": -0.2, "d25": -0.5, "d34": 6.4, "d36": -2.8}, "elastic_constants_GPa": {"C11": 66.8, "C12": 37.0, "C13": 37.7, "C22": 90.0, "C23": 30.4, "C33": 61.8, "C44": 20.4, "C55": 26.9, "C66": 32.0, "C15": 2.6, "C25": 5.4, "C35": 7.3, "C46": 10.5}}, "structure": {"cell": {"a": 6.727, "b": 4.869, "c": 8.317, "beta": 90.19}, "sites": [["V", "2a", 0.1472, 0, 0.3364], ["P", "2a", 0.1293, 0.0453, 0.7242], ["O", "2a", 0.0323, 0.7182, 0.1894], ["O", "2a", 0.0782, 0.7394, 0.7258], ["O", "2a", 0.1214, 0.1679, 0.5499], ["O", "2a", 0.3282, 0.1426, 0.245], ["O", "2a", 0.3334, 0.0849, 0.7991], ["N", "2a", 0.3333, 0.5652, 0.9837], ["N", "2a", 0.3351, 0.6898, 0.4396], ["H", "2a", 0.2052, 0.5927, 0.0502], ["H", "2a", 0.2608, 0.5191, 0.4774], ["H", "2a", 0.3479, 0.7272, 0.9057], ["H", "2a", 0.3243, 0.3865, 0.9163], ["H", "2a", 0.437, 0.6328, 0.3546], ["H", "2a", 0.4134, 0.7566, 0.5371], ["H", "2a", 0.4522, 0.5568, 0.0611]], "relaxed_in": "r²SCAN+U+rVV10 (U = 1 eV on V)", "starting_structure": "a measured one from the Crystallography Open Database"}, "ground_state": {"method": "r²SCAN+U+rVV10", "program": "dft", "energy_above_hull_meV_per_atom": 0, "magnetic_order": "ferromagnetic", "kind_of_order_is_decided_in_this_method": false}, "notes_on_the_results": {"notes": ["The longitudinal e is largest in size along (x, y, z) = (−0.71, 0.66, 0.22), at +0.27 C/m². Of that, −0.12 comes from the electrons with the atoms held, and +0.39 from the atoms' shifts.", "A plate's most nearly longitudinal thickness vibration has a coupling k² of up to 1.8%, with the plate's normal along (x, y, z) = (−0.69, 0.60, 0.40). Along it, the static permittivity with the cell held is 5.9, and the stiffness against stretching is 72 GPa. A shear thickness vibration's k² is up to 3.9%, with the normal along (x, y, z) = (−0.71, 0.00, 0.70). Its motion is along (x, y, z) = (0.00, 1.00, 0.00), with an e of 0.18 C/m² in size and a stiffness at zero field of 15.7 GPa. The static permittivity along that normal is 5.6.", "In a film that its substrate holds in the plane, the transverse coefficient e₃₁,f, which is the charge on its faces for a stretch in the plane, is up to 0.21 C/m² in size, with the film's normal along (x, y, z) = (−0.73, 0.43, 0.53). With that normal, e₃₁,f is −0.21 C/m² for a stretch along (x, y, z) = (0.19, 0.88, −0.44), against −0.02 for one across that. Of the −0.21, +0.35 comes from the electrons with the atoms held, and −0.56 from the atoms' shifts, to which the vibration at 970 cm⁻¹ (64% O and 33% P, by kinetic energy) gives −0.34. The harvesting figure e₃₁,f²/ε is up to 0.85 GPa, with the normal along (x, y, z) = (−0.74, 0.42, 0.53), where the film's relative permittivity is 5.9.", "In size, the largest longitudinal d is 5.7 pC/N, along (x, y, z) = (−0.70, 0.58, 0.42). The largest voltage coefficient g of a plate with electrodes on its faces, which is d over the free crystal's permittivity, both along its normal, is 106 mV m/N, along (x, y, z) = (−0.71, 0.57, 0.41). The largest shear coefficient of any cut is 11.9 pC/N in size, with the field along (x, y, z) = (−0.75, 0.00, 0.66), and the shear in a plane that contains the field. The hydrostatic coefficient, which is the polarisation that an equal pressure on all sides gives, is 3.8 pC/N in size. For a field along the polar axis, in whichever sense gives the larger result, the least of the three principal strain coefficients is −0.3 pC/N. That is no further from zero than its error of 0.8 pC/N, so its sign isn't settled.", "For comparison, the crystal was relaxed again and calculated wholly in PBEsol, with a U of 2.4 eV on V, without dispersion forces. Its volume there is 1.7% larger. Its gap on the k-mesh is then 2.52 eV. That gives a largest longitudinal e of 0.28 C/m² and d of 6.1 pC/N. That relaxation, and any run in PBEsol with phonons or Berry phases, count in this record's times, but not in its values.", "The remaining notes are on the crystal's structure and ground state.", "The magnetic order is undecided, since the lowest states are too close to rank with confidence."]}, "run_times": {"this_property": ["r²SCAN+U+rVV10 finite-difference Γ-point phonons with their ground state (32 atoms, 60 k-points, spin-polarised): 11 min on 16 vCPUs (AMD EPYC).", "r²SCAN+U+rVV10 single point with Berry-phase polarisation, 106 runs (32 atoms, spin-polarised): from 8 s (60 k-points) to 71 s (120 k-points) on 16 vCPUs, summing to 62 min.", "HSE06 single point (32 atoms, 18 k-points, spin-polarised): 2.0 min on 16 vCPUs (AMD EPYC).", "HSE06 DFPT permittivity and Born charges with their ground state (32 atoms, 18 k-points, further k-points of its own for the field's response, spin-polarised): 5.9 min on 32 vCPUs (Intel Xeon).", "PBEsol+U single point, 2 runs (32 atoms, 36 k-points, spin-polarised): 25 s each on 4 vCPUs (AMD EPYC).", "PBEsol+U search for the lowest filling of the orbitals (32 atoms, 12 k-points, spin-polarised, light settings): 14 s on 4 vCPUs (AMD EPYC).", "PBEsol+U relaxation, 2 runs (32 atoms, spin-polarised): 25 s (36 k-points, 9 steps) and 33 s (144 k-points, 2 steps) on 16 vCPUs (AMD EPYC).", "PBEsol+U single point with band energies, 3 runs (32 atoms, 144 k-points, spin-polarised): from 24 s (bands at 8 k-points) to 45 s (bands at 87 k-points) on 16 vCPUs (AMD EPYC), summing to 97 s.", "PBEsol+U DFPT Γ-point phonons, permittivity and Born charges with their ground state (32 atoms, 60 k-points, further k-points of its own for the field's response, spin-polarised): 4.0 min on 16 vCPUs (Intel Xeon).", "PBEsol+U single point with Berry-phase polarisation, 9 runs (32 atoms, 60 k-points, spin-polarised): 7 to 26 s each on 16 vCPUs, summing to 2.5 min.", "Together these used 26 vCPU-hours."]}}